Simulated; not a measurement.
{"formula": "Sc3CuO", "space_group": "Cmcm", "property": "relaxed structure and formation energy", "method": {"name": "r²SCAN", "program": "dft", "known_error": "On compounds other than oxides and halides in our tests, it missed measured formation enthalpies by 0.06 eV per atom and volumes by 1.6% on average. Its competing phases and elements may have used one too. Put on one zero, their energies agreed within 0.13 meV per atom in nine of ten, but about one magnetic run in fifty ended in another state."}, "notes": ["A learned potential took the relaxation's first steps, and DFT finished it. No distortion of lower symmetry was looked for, except any that an order of spins or orbitals brings, so the crystal may be unstable against one.", "The hull is built from a list of measured and predicted phases of these elements, in the same method. Most of those were relaxed by a learned potential and then loosely by DFT, which in a few left the potential's cell as it was.", "In our tests the cohesive energies of 22 transition metals missed by 0.4 eV per atom on average, and a compound carries its elements' errors in proportion.", "The states at the Fermi level are averaged over about 0.1 eV.", "A label such as Sc1 counts that element's sites, in the structure's order.", "The formation energy is relative to hcp Sc (ferromagnetic in r²SCAN, unlike the real metal; the moments lower it by about 40 meV per atom), fcc Cu and O₂ molecules.", "r²SCAN binds monovalent Cu in oxides too weakly against divalent Cu and the metal, by about 0.1 eV for each Cu atom in our test against measurement. So it makes Cu₂O unstable against CuO and Cu, though the real one is stable."], "structure": {"cell": {"a": 3.29, "b": 11.266, "c": 8.659}, "sites": [["Sc", "4c", 0, 0.0579, 0.25], ["Sc", "8f", 0, 0.3713, 0.06], ["Cu", "4c", 0, 0.7477, 0.25], ["O", "4a", 0, 0, 0]], "relaxed_in": "r²SCAN", "before_relaxation": {"source": "a calculated one from the Alexandria database", "space_group": "Cmcm", "cell": {"a": 3.313, "b": 11.35, "c": 8.663}, "sites": [["Sc", "4c", 0, 0.0563, 0.25], ["Sc", "8f", 0, 0.3711, 0.0587], ["Cu", "4c", 0, 0.7478, 0.25], ["O", "4a", 0, 0, 0]]}}, "values": {"formation_energy_eV_per_atom": -1.418, "energy_above_hull_meV_per_atom": 60, "cohesive_energy_eV_per_atom": 5.18, "band_gap_eV": 0.0, "states_at_fermi_level_per_eV_per_atom": 0.93, "unenhanced_sommerfeld_coefficient_mJ_per_K2_per_mol_of_atoms": 2.19, "density_g_per_cm3": 4.44, "volume_Å3_per_atom": 16.05, "magnetic_order": "none", "dimensions_of_bonding": 3, "is_polar": false, "nearest_neighbours_Å": {"Sc–O": 2.25, "Sc–Cu": 2.7}, "neighbours": {"Sc1": "2 O at 2.26 Å (146° apart), 2 Cu at 2.70 Å and 10 Sc (4 at 3.14, 4 at 3.25 and 2 at 3.29 Å)", "Sc2": "2 O at 2.25 Å (94° apart), 3 Cu (2 at 2.71 and 1 at 3.00 Å) and 10 Sc at 3.08 to 3.36 Å", "Cu": "8 Sc (2 at 2.70, 4 at 2.71 and 2 at 3.00 Å)", "O": "6 Sc (4 at 2.25 and 2 at 2.26 Å) [OSc₆ octahedron, angles 86 to 94°]"}, "shortest_distances_of_other_pairs_Å": {"Cu–Cu": 3.29}, "lowest_mixture_of_other_formulas": [{"formula": "Sc6Cu2O", "space_group": "P2_1/c", "share_of_atoms": 0.72, "formation_energy_eV_per_atom": -0.869, "structure_is_from": "Alexandria"}, {"formula": "Sc2O3", "space_group": "Ia-3", "share_of_atoms": 0.2, "formation_energy_eV_per_atom": -3.857, "structure_is_from": "the Materials Project"}, {"formula": "ScCu", "space_group": "Pm-3m", "share_of_atoms": 0.08, "formation_energy_eV_per_atom": -0.27, "structure_is_from": "the Materials Project"}], "energy_above_that_mixture_meV_per_atom": 1}, "notes_on_the_results": {"notes": ["The crystal lies 60 meV per atom above another structure of this formula, one from our own calculations in space group R-3c. That structure has a formation energy of −1.478 eV per atom and 15.9 Å³ per atom, and is listed with 10 atoms in its primitive cell. On its own mesh of k-points, that structure's gap is zero in r²SCAN.", "The relaxed crystal is itself among the listed phases, one from Alexandria.", "Weak moments appear on a coarse mesh of k-points, but not on the finest."]}, "run_times": {"relaxation_and_ground_state": ["The learned potential PET-MAD, first guess at the structure, which DFT may not use (10 atoms): 10 s on 4 vCPUs (Intel Xeon).", "r²SCAN single point, 14 runs: from 7 s (10 atoms, 192 k-points, light settings) to 3.1 min (20 atoms, 96 k-points, spin-polarised, light settings) on 4 vCPUs, summing to 13 min.", "r²SCAN single point, 3 runs (spin-polarised, light settings): from 17 s (10 atoms, 192 k-points) to 23 s (20 atoms, 96 k-points) on 16 vCPUs (AMD EPYC), summing to 58 s.", "r²SCAN relaxation, 2 runs (10 atoms, 288 k-points, spin-polarised, 5 steps): 19 to 20 s each on 16 vCPUs (AMD EPYC).", "r²SCAN single point with band energies (10 atoms, 288 k-points, bands at 238 k-points): 28 s on 4 vCPUs (Intel Xeon Platinum 8488C).", "Together these used 81 vCPU-minutes."]}}